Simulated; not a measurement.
{"formula": "Fr4KCl5", "space_group": "Immm", "property": "band gap", "method": {"name": "HSE06, without phonons or spin–orbit coupling, but for the values that name the coupling", "program": "dft"}, "notes": ["The change that spin–orbit coupling makes to the gap is from HSE06 made self-consistent with it.", "The remaining notes are on the crystal's structure and ground state.", "Nearly all the compounds of Fr from which the hull is built are copies of like elements' compounds, so a missing competing phase is likelier than usual."], "structure": {"cell": {"a": 4.798, "b": 6.932, "c": 24.755}, "sites": [["Fr", "4i", 0, 0, 0.1913], ["Fr", "4i", 0, 0, 0.3997], ["K", "2a", 0, 0, 0], ["Cl", "2d", 0.5, 0, 0.5], ["Cl", "4j", 0.5, 0, 0.0843], ["Cl", "4j", 0.5, 0, 0.2943]], "relaxed_in": "r²SCAN+rVV10", "starting_structure": "a guess, made by putting other elements into another crystal's structure, with its cell estimated from like compounds, by learned potentials and a fit to DFT's volumes"}, "values": {"band_gap_eV": 5.62, "gap_type": "direct", "valence_top_at": "Γ", "conduction_bottom_at": "Γ", "least_direct_gap_eV": 5.62, "band_gap_with_spin_orbit_eV": 5.42, "gap_type_with_spin_orbit": "indirect", "least_direct_gap_with_spin_orbit_eV": 5.5}, "ground_state": {"method": "r²SCAN+rVV10", "program": "dft", "energy_above_hull_meV_per_atom": 55, "band_gap_eV": 4.83, "band_gap_with_spin_orbit_eV": 4.67, "magnetic_order": "none"}, "notes_on_the_results": {"on_the_method": {"known_error": "In our tests on ten ionic halides to which it gave 4 to 6 eV, HSE06 was 1.1 to 2.6 eV narrower than the measured band gap."}}, "run_times": {"this_property": ["HSE06 single point with band energies, 2 runs (10 atoms, 15 k-points): 13 s (bands at 1 k-point) and 24 s (bands at 6 k-points) on 16 vCPUs (Intel Xeon).", "HSE06+SOC single point with band energies (10 atoms, 15 k-points, bands at 1 k-point): 8.9 min on 32 vCPUs (Intel Xeon).", "Together these used 4.9 vCPU-hours."]}}